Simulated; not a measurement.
{"formula": "Nd2GeB2O8", "space_group": "Pbcn", "property": "orbital make-up of the electronic states", "method": {"name": "r²SCAN, with Löwdin's projections of the states", "program": "our DFT code", "known_error": "In our tests on 61 crystals, our DFT code and VASP agreed within 0.05 eV on a centre and 1 point on a share nine times in ten, but another choice of orbitals often changes a share by 10 to 60% of itself, and typically moves a centre by 0.1 eV, or by 0.3 for an early metal's d and 0.7 for a metal's p."}, "notes": ["Our DFT code projects the states on free atoms' orbitals, made orthogonal by Löwdin's method, and our own script averages over energy, so counts and shares are approximate.", "A shell's centre is the mean energy of the middle 80% of its filled states, over all its element's atoms, and its marks are the means around their 10% and 90% points. Its count includes its share of the bonds, so a formally empty shell has one too.", "What a shell has below the lowest energy that is counted, as in the 2s bands of N, O and F, is left out, so its count can be short.", "Energies are from the valence-band top, and states are counted down to −12 eV, or −17 for Ge 4s. A shell may have gaps between its marks, so its centre is a mean and needn't be a level. Weight in a distant band can pull a mark far out, and the centre too.", "The shares of the highest filled and the lowest empty state are means over any states that are degenerate with them. Those within 0.3 eV can differ, since a flatter band nearby can outweigh that state.", "The rest of the states lies in shells that aren't named, such as most elements' outer s, or in no orbital, as between the atoms. At the lowest empty state it is so large that the named shells are a poor description. Most metals' empty p shells aren't projected on, so their neighbours' counts and shares take in part of that weight.", "The d shell of Nd is wide enough to take in part of the neighbours' states, so its weight in the filled states can be too high.", "The remaining notes are on the crystal's structure and ground state.", "Nd is calculated as trivalent, with its 4f electrons held in the core, so their moment and levels are left out. Its PAW file is pslibrary's, regenerated with an added f projector that was set by agreement with VASP.", "The gap in r²SCAN is usually too narrow, but the 4f levels that are left out, above all Pr's and Tb's, can really lie inside a wide gap, and make the real one narrower still."], "structure": {"cell": {"a": 13.746, "b": 4.487, "c": 9.499}, "sites": [["Nd", "8d", 0.1405, 0.0431, 0.0263], ["Ge", "4c", 0, 0.5756, 0.25], ["B", "8d", 0.2002, 0.4663, 0.2956], ["O", "8d", 0.0046, 0.2063, 0.8994], ["O", "8d", 0.1061, 0.3499, 0.2335], ["O", "8d", 0.1923, 0.461, 0.4461], ["O", "8d", 0.2194, 0.2275, 0.7396]], "relaxed_in": "r²SCAN", "starting_structure": "a measured one from the Crystallography Open Database"}, "values": {"filled_shells": {"Nd 5d": {"electrons_per_atom": 1.1, "centre_eV": -2.47, "lower_mark_eV": -5.1, "upper_mark_eV": -0.7}, "Ge 4s": {"electrons_per_atom": 0.6, "centre_eV": -7.12, "lower_mark_eV": -11.5, "upper_mark_eV": -4.6}, "Ge 4p": {"electrons_per_atom": 1.0, "centre_eV": -3.91, "lower_mark_eV": -6.1, "upper_mark_eV": -2.0}, "B 2p": {"electrons_per_atom": 1.0, "centre_eV": -4.98, "lower_mark_eV": -7.3, "upper_mark_eV": -2.6}, "O 2p": {"electrons_per_atom": 4.9, "centre_eV": -2.36, "lower_mark_eV": -5.9, "upper_mark_eV": -0.4}}, "shares_within_0.3_eV_of_the_valence_band_top_percent": {"O 2p": 95, "Nd 5d": 2, "the rest": 3}, "shares_within_0.3_eV_of_the_conduction_band_bottom_percent": {"Nd 5d": 28, "Ge 4s": 22, "O 2p": 12, "Ge 4p": 2, "B 2p": 2, "the rest": 35}, "shares_of_the_highest_filled_state_percent": {"O 2p": 95, "Nd 5d": 2, "the rest": 3}, "shares_of_the_lowest_empty_state_percent": {"Ge 4s": 24, "O 2p": 12, "Nd 5d": 10, "B 2p": 2, "Ge 4p": 1, "the rest": 51}}, "ground_state": {"method": "r²SCAN", "program": "our DFT code", "energy_above_hull_meV_per_atom": 0, "magnetic_order_without_4f_moments": "none"}, "run_times": {"this_property": ["Our DFT code, r²SCAN single point with density of states (52 atoms, 54 k-points, 312-point k-mesh for the density of states): 2.1 min on 16 vCPUs (AMD EPYC)."]}}